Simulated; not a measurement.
{"formula": "Ca2LaCo4Ga2", "space_group": "C2/m", "property": "magnetocrystalline anisotropy and orbital moments", "method": {"name": "r²SCAN with spin–orbit coupling, in the projected form, by second variation, summed by tetrahedra, without the spins' canting", "program": "dft", "known_error": "On 20 ferromagnetic metals in our tests, given their measured structures and orders, it had the measured easy direction for 16 and the anisotropy constant within a factor of two for 10, but another order can reverse its sign. r²SCAN has no unique form for spins that can tilt. On 60 random magnets with small cells, in the DFT code but with smearing, older PAW data and coarser k-meshes, the spin–orbit part in its multicollinear form, which we trust less, differed from the projected form's by a median of 21%, and had the other sign for 6."}, "notes": ["The anisotropy field is 2K/M, the magnetic hardness is √(K/μ₀M²), and the bound on the energy product is for a coercivity as large as that field.", "The anisotropy is for 0 K, and includes the dipolar energy. We haven't tested the orbital moments against measurements.", "An element's sites are numbered as they come in the structure.", "The remaining notes are on the crystal's structure and ground state.", "r²SCAN puts the magnetic metals Cr, Fe and Co too low in energy beside many of their compounds, so one that has been made can seem unstable, most of all where that element is among its competing phases.", "r²SCAN can give a metal moments that are too large, or that the real one lacks, and can choose the wrong order."], "values": {"anisotropy_constant_MJ_per_m3": 0.3, "anisotropy_energy_meV_per_magnetic_atom": 0.081, "easy_axis": "[1 0 −0.96]", "hard_axis": "[0.63 0 1]", "direction_is_clear_of_the_k_point_error": true, "anisotropy_field_T": 2.3, "magnetic_hardness_parameter": 1.91, "bound_on_the_energy_product_kJ_per_m3": 20, "spin_magnetisation_T": 0.32, "orbital_moments_μB": {"spins along [1 0 −0.96]": {"La": 0.0, "Co1": 0.082, "Co2": 0.068, "Ga": -0.003}, "spins along b": {"La": -0.022, "Co1": 0.078, "Co2": 0.068, "Ga": 0.006}}}, "structure": {"cell": {"a": 10.516, "b": 4.245, "c": 8.034, "beta": 104.36}, "sites": [["Ca", "4i", 0.3692, 0, 0.6133], ["La", "2a", 0, 0, 0], ["Co", "4i", 0.0787, 0, 0.6378], ["Co", "4i", 0.2373, 0, 0.9201], ["Ga", "4i", 0.333, 0, 0.2284]], "relaxed_in": "r²SCAN", "starting_structure": "a calculated one from the Open Quantum Materials Database"}, "ground_state": {"method": "r²SCAN", "program": "dft", "energy_above_hull_meV_per_atom": 139, "magnetic_order": "ferromagnetic"}, "notes_on_the_results": {"notes": ["Spin–orbit coupling is added to the collinear state by second variation. In r²SCAN the spin moments within atomic spheres are Ca −0.08, La −0.13, Co1 1.52, Co2 1.54 μB.", "The easiest direction is [1 0 −0.96]. Spins along b cost 0.081 meV per magnetic atom more, and along [0.63 0 1], the hardest, 0.187. The barrier between the first two is K = 0.299 MJ/m³, to within about 0.015 from the k-points and how they are summed.", "In meV per magnetic atom, the energy along b less that along [1 0 −0.96] is made of +0.091 from spin–orbit coupling in second variation with smearing, +0.001 from removing the smearing and −0.011 from the dipolar fields between the atoms (without a sample's shape). Half the change in each element's spin–orbit energy is Ca −0.001, La +0.007, Co +0.080, Ga +0.004. That splits what two elements cause together equally between them, and would add up to the first part if second order were exact.", "Orbital moments are means over a site's atoms, projected on orthogonalised (Löwdin) atomic orbitals, in second variation, and positive where parallel to the atom's spin.", "The dipolar part is summed over the spin density of the run without spin–orbit coupling. It leaves out each atom's field on itself, taking an atom to be all the points that lie nearest to it. With touching spheres as the atoms, it would be −0.013 meV per magnetic atom, in place of −0.011.", "In its projected form, r²SCAN sees the spin density only along the direction that is being tested, so a tilt of the spins away from that direction has no exchange field. Symmetry lets the spins cant when they lie along some of these directions. The projected form leaves out the energy of that canting, which can exceed the whole anisotropy, and reverse its sign.", "The finest k-mesh has 1,920 points. The directions' energies are summed on it by tetrahedra, which have no smearing but converge more slowly with the k-mesh. The density, the spin and orbital moments and the elements' shares have a Gaussian smearing of 0.1 eV. The PAW data and the cutoff, of 561 eV, are the defaults of the DFT code."]}, "run_times": {"this_property": ["r²SCAN single point (9 atoms, 240 k-points, spin-polarised): 41 s on 4 vCPUs (Intel Xeon).", "NumPy and SciPy, dipolar sum over the spin density: 5 s on 4 vCPUs (Intel Xeon).", "r²SCAN single point with force-theorem magnetic anisotropy, continued from the converged state (9 atoms, 240 k-points, 1,920-point k-mesh for the non-self-consistent bands, spin-polarised): 6.1 min on 4 vCPUs (Intel Xeon).", "Together these used 28 vCPU-minutes."]}}